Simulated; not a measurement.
{"formula": "Sc3FeRu4", "space_group": "P4/mmm", "property": "magnetic moments under pressure", "method": {"name": "r²SCAN, from cells of slightly less and more volume with the shape and atoms relaxed, at 0 K", "program": "dft", "known_error": "In our tests of r²SCAN on three strongly magnetic metals, the net moment's fall with pressure was within 12% of the measured one in two of them, but three times too small in YFe₂, and in 29 crystals whose d ln m/d ln V was 1 or more, another meta-GGA found no magnetic order in half, and typically differed by a factor of two in the rest."}, "notes": ["The remaining notes are on the crystal's structure and ground state.", "r²SCAN puts the magnetic metals Cr, Fe and Co too low in energy beside many of their compounds, so one that has been made can seem unstable, most of all where that element is among its competing phases.", "A non-collinear magnetic order, of which none was calculated, may be lower.", "r²SCAN can give a metal moments that are too large, or that the real one lacks, and can choose the wrong order."], "caution": "The crystal's structure or ground state is in some doubt; see the notes after the results.", "structure": {"cell": {"a": 3.141, "c": 12.55}, "sites": [["Sc", "1a", 0, 0, 0], ["Sc", "2g", 0, 0, 0.256], ["Fe", "1b", 0, 0, 0.5], ["Ru", "2h", 0.5, 0.5, 0.1291], ["Ru", "2h", 0.5, 0.5, 0.3898]], "relaxed_in": "r²SCAN", "starting_structure": "a calculated one from the Alexandria database"}, "values": {"log_moment_slope_with_log_volume": 0.98, "hydrostatic_bulk_modulus_GPa": 163}, "ground_state": {"method": "r²SCAN", "program": "dft", "energy_above_hull_meV_per_atom": 53, "magnetic_order": "antiferromagnetic"}, "notes_on_the_results": {"notes": ["With 2% less and more volume (steps of 0.02 in ln V), and the shape and atoms relaxed, in the same magnetic order, the pressure changes by +3.41 and −3.11 GPa, which is a bulk modulus of 163 GPa. Each 1% of volume changes a by 0.33% and c by 0.34%.", "The integral of the spin density's size, which is 0.56 μB per atom, changes by −1.84% when squeezed and by +2.07% when stretched, so d ln m/d ln V is 0.98.", "The remaining notes are on the crystal's structure and ground state.", "In its magnetic order, a distortion shifts atoms by up to 0.03 Å, which is averaged out in the structure that is given."]}, "run_times": {"this_property": ["r²SCAN relaxation in a fixed cell, 6 runs (32 atoms, 168 k-points, spin-polarised): from 3.2 min (1 step) to 6.0 min (4 steps) on 16 vCPUs (Intel Xeon), summing to 27 min."]}}